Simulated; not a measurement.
{"formula": "PuTiO3Cl", "space_group": "C2/m", "property": "effective masses", "method": {"name": "r²SCAN without spin–orbit coupling or phonons, as the bare bands' conductivity masses, averaged over each edge's carriers at 300 K", "program": "The DFT code and BoltzTraP2 26.3.1"}, "notes": ["A carrier's mass is the harmonic mean over directions.", "The distance to the next band is the least at one k-point, among the states within 0.1 eV of the edge.", "A density-of-states mass is that of one band with both spins which would hold as many carriers.", "The moments are held in their order, which a real crystal may have lost at 300 K. Another order, even of nearly the same energy, can halve or double a heavy mass.", "Values are capped at 50 mₑ. A heavier mass is only rough, and the interpolation's noise can make it far too light.", "In reality an actinide's 5f bands are much changed by spin–orbit coupling and by correlation, which are left out, so the figures for any edge that is made of them are only a rough guide.", "Coordinates of k are in the reciprocal axes of the conventional cell.", "The remaining notes are on the crystal's structure and ground state.", "A partly filled 5f shell has several states in r²SCAN, and a calculation can end in one that is up to 0.1 eV per atom above the lowest, with another gap and another ranking of the magnetic orders.", "r²SCAN puts the filled 5f levels of plutonium too high and the empty ones too low, so the real gap may be much wider than r²SCAN's, as it was by 1.5 to 2 eV in our tests of three dioxides.", "With spin–orbit coupling a gap in r²SCAN is usually too narrow, so it needn't be nearer the real one than the gap without.", "r²SCAN can choose the wrong magnetic order, or give one to a crystal that really has none."], "caution": "Some of these results are doubtful; see the notes after them.", "values": {"electron_mass_mₑ": 6.5, "electron_masses_by_direction_mₑ": {"along b": 2.8, "at 10° from a": 13, "at 10° from the normal to the ab plane": 43}, "electron_density_of_states_mass_mₑ": 5.3, "effective_density_of_conduction_states_at_300_K_per_cm3": 3.1e+20, "conduction_bottom_at": "zone-boundary point k = (1, 0, −0.5)", "distance_to_the_next_conduction_band_of_its_spin_eV": 0.01, "distance_to_the_conduction_bottom_of_the_other_spin_eV": 0.16, "hole_mass_mₑ": 37, "hole_masses_by_direction_mₑ": {"along b": 16, "at 7° from a": "over 50", "at 7° from the normal to the ab plane": "over 50"}, "hole_density_of_states_mass_mₑ": 13, "effective_density_of_valence_states_at_300_K_per_cm3": 1.2e+21, "valence_top_at": "zone-boundary point k = (1, 0, 0)", "distance_to_the_next_valence_band_of_its_spin_eV": 0.0, "distance_to_the_valence_top_of_the_other_spin_eV": "over 3"}, "structure": {"cell": {"a": 9.737, "b": 3.969, "c": 10.268, "beta": 107.2}, "sites": [["Pu", "4i", 0.2163, 0, 0.2057], ["Ti", "4i", 0.3787, 0, 0.5633], ["O", "4i", 0.1672, 0, 0.4391], ["O", "4i", 0.3518, 0, 0.7355], ["O", "4i", 0.4222, 0, 0.3801], ["Cl", "4i", 0.1119, 0, 0.9001]], "relaxed_in": "r²SCAN", "starting_structure": "a guess, made by putting other elements into another crystal's structure, and relaxing or resizing it with learned potentials"}, "ground_state": {"method": "r²SCAN", "program": "dft", "energy_above_hull_meV_per_atom": 0, "magnetic_order": "ferromagnetic", "kind_of_order_is_decided_in_this_method": false}, "notes_on_the_results": {"notes": ["The valence band comes within 0.02 eV of its top at the zone-boundary point k = (1, 0, −0.5) too.", "Holes, whose edge lies at the zone-boundary point k = (1, 0, 0): 16.0 mₑ along b, 64 at 7° from a and 280 at 7° from the normal to the ab plane, with a harmonic mean of 36.8. Their band comes within 0.02 eV of that edge at the zone-boundary point k = (1, 0, −0.5), where the gap counts as direct. Their density-of-states mass, that of one band with both spins which would hold as many carriers as all their valleys do, is 12.9 mₑ. At the edge's own wavevector, the next band of its spin lies 0.14 eV lower. Among the states within 0.1 eV of the edge, that vertical distance falls to zero. The other spin's edge lies about 3.00 eV lower.", "HSE06 puts the conduction bottom at zone-boundary point k = (1, 0, 0), so the electrons' masses may differ from these.", "HSE06 puts the valence top at Γ, so the holes' masses may differ from these.", "The gap of these bands, 0.74 eV, is well under HSE06's, 2.51, so their edges may be other states than the real ones, or have other shapes.", "The remaining notes are on the crystal's structure and ground state.", "The ground state's moments on plutonium are the spins alone, without the orbital moments that spin–orbit coupling brings. The real moments on plutonium, and their order, may be quite different, or they may vanish.", "The magnetic order is undecided, since the lowest states are too close to rank with confidence."], "on_the_method": {"known_error": "We have no test on magnets or on bands as narrow as its electrons' and holes', whose masses depend strongly on the functional, and whose real carriers often hop as small polarons."}}, "run_times": {"this_property": ["r²SCAN single point with band energies, 5 runs (12 atoms, 200 k-points, spin-polarised): from 41 s (bands at 1 k-point) to 1.9 min (bands at 320 k-points) on 16 vCPUs (Intel Xeon), summing to 6.8 min.", "BoltzTraP2, band interpolation and Boltzmann transport (12 atoms, 12 bands, 303 irreducible k-points): 9 s on 4 vCPUs (AMD EPYC).", "Together these used 1.8 vCPU-hours."]}}